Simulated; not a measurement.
{"formula": "VCo4Pt", "space_group": "P6/mmm", "property": "orbital make-up of the electronic states", "method": {"name": "r²SCAN, with Löwdin's projections of the states", "program": "our DFT code", "known_error": "In our tests on 61 crystals, our DFT code and VASP agreed within 0.05 eV on a centre and 1 point on a share nine times in ten, but another choice of orbitals often changes a share by 10 to 60% of itself, and typically moves a centre by 0.1 eV, or by 0.3 for an early metal's d and 0.7 for a metal's p."}, "notes": ["Our DFT code projects the states on free atoms' orbitals, made orthogonal by Löwdin's method, and our own script averages over energy, so counts and shares are approximate.", "A shell's centre is the mean energy of the middle 80% of its filled states, over all its element's atoms, and its marks are the means around their 10% and 90% points. Its count includes its share of the bonds, so a formally empty shell has one too.", "Energies are from the Fermi level, and states are counted down to −12 eV, or −17 for V 3d. A shell may have gaps between its marks, so its centre is a mean and needn't be a level. Weight in a distant band can pull a mark far out, and the centre too.", "Densities of states are of both spins, and are converged to about 5%, except beside narrow peaks and in dips. Those at the Fermi level are averaged over about 0.1 eV, so beside a steep edge they take in its tail.", "The rest of the states lies in shells that aren't named, such as most elements' outer s, or in no orbital, as between the atoms. Most metals' empty p shells aren't projected on, so their neighbours' counts and shares take in part of that weight.", "These states are calculated without spin–orbit coupling, which would split Pt 5d.", "The remaining notes are on the crystal's structure and ground state.", "r²SCAN puts the magnetic metals Cr, Fe and Co too low in energy beside many of their compounds, so one that has been made can seem unstable, most of all where that element is among its competing phases.", "r²SCAN can give a metal moments that are too large, or that the real one lacks, and can choose the wrong order."], "structure": {"cell": {"a": 4.062, "c": 5.068}, "sites": [["V", "1a", 0, 0, 0], ["Co", "4h", "1/3", "2/3", 0.2442], ["Pt", "1b", 0, 0, 0.5]], "relaxed_in": "r²SCAN", "starting_structure": "a calculated one from the Alexandria database"}, "values": {"filled_shells": {"V 3d": {"electrons_per_atom": 3.9, "centre_eV": -2.54, "lower_mark_eV": -5.4, "upper_mark_eV": -0.5}, "Co 3d": {"electrons_per_atom": 7.7, "centre_eV": -2.87, "lower_mark_eV": -5.0, "upper_mark_eV": -1.0}, "Pt 5d": {"electrons_per_atom": 9.0, "centre_eV": -4.41, "lower_mark_eV": -6.1, "upper_mark_eV": -1.7}}, "states_at_the_fermi_level_per_eV_per_atom": 0.78, "mean_states_per_eV_per_atom_in_ranges_from_the_fermi_level": {"−1.5 to 0 eV": 0.88, "−0.3 to 0 eV": 0.69, "0 to 0.3 eV": 0.85, "0 to 1.5 eV": 1.3}, "shares_at_the_fermi_level_percent": {"Co 3d": 68, "V 3d": 13, "Pt 5d": 6, "the rest": 13}, "states_at_the_fermi_level_per_eV_per_atom_of_its_element": {"V 3d": 0.63, "Co 3d": 0.79, "Pt 5d": 0.27}}, "ground_state": {"method": "r²SCAN", "program": "our DFT code", "energy_above_hull_meV_per_atom": 132, "magnetic_order": "ferrimagnetic"}, "notes_on_the_results": {"notes": ["Within 1.5 eV of the Fermi level the density of states, per eV and atom and averaged over about 0.1 eV, is highest (2.16) at +0.95 eV. It stays above half of that from +0.48 to +1.33 eV. Within 1.5 eV of the Fermi level it is lowest (0.58) at the upper end of that range."]}, "run_times": {"this_property": ["Our DFT code, r²SCAN single point with density of states (6 atoms, 700 k-points, 4,693-point k-mesh for the density of states, spin-polarised): 19 s on 16 vCPUs (Intel Xeon)."]}}